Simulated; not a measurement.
{"formula": "YSe2Cl2", "space_group": "C2/m", "property": "one free layer's structure and bands, and the energy to peel it off the crystal", "method": {"name": "r²SCAN+rVV10, with HSE06 for the gap that is marked so", "program": "dft", "known_error": "In our tests its exfoliation energies lay within the wide scatter of measurements for three crystals and 35% under the one measurement for a fourth, the gaps of 11 monolayers were on average a fifth narrower than tunnelling spectra give on a substrate (which itself narrows them), and the ionisation energies of three dichalcogenides were within 0.15 eV of the usual values on a substrate, so that with the narrow gaps their affinities came out 0.4 to 0.6 eV too large, while wide-gap BN's ionisation energy was 1.5 eV too small. Those tests were all without HSE06."}, "notes": ["Here k is in the reciprocal vectors of the layer's cell.", "The layer's values leave out spin–orbit coupling.", "The shortest contact between the crystal's layers is Cl–Cl.", "The layer was relaxed with about 14 Å of vacuum between its images, keeping its symmetry, and wasn't tested for distortions or unstable vibrations. Its cell is converged to about 0.3% by its stress, with any steps made between relaxations in fixed cells.", "The space group and the ground state are the bulk crystal's, as are the sizes of the errors in the later notes, though their warnings about the method hold for the layer too."], "caution": "Some of these results are doubtful; see the notes after them.", "values": {"exfoliation_energy_meV_per_Å2": 9.5, "exfoliation_energy_meV_per_atom": 45, "exfoliation_energy_from_a_better_stacking_meV_per_Å2": 11.4, "layer_band_gap_eV": 1.47, "layer_gap_is_direct": false, "layer_least_direct_gap_eV": 1.59, "layer_valence_top_at": "a point near k = (0.51, −0.22)", "layer_conduction_bottom_at": "Γ", "layer_band_gap_hse06_eV": 2.07, "layer_ionisation_energy_eV": 6.32, "layer_electron_affinity_eV": 4.85, "layer_magnetic_order": "none", "layer_thickness_between_outermost_nuclei_Å": 3.78, "layer_strain_when_freed_percent": {"least": -0.4, "greatest": 0.9}, "layer_spacing_in_the_crystal_Å": 6.33, "shortest_contact_between_layers_Å": 3.51}, "structure": {"free_layer": {"layer_group_in_its_standard_setting": "c2/m11", "cell": {"a": 6.969, "b": 7.636, "gamma": 117.15}, "columns": ["element", "x", "y", "height_Å"], "atoms": [["Y", 0.1715, 0.343, 0.0], ["Y", 0.8285, 0.657, 0.0], ["Se", 0.0145, 0.0, -1.888], ["Se", 0.2623, 0.0, -0.426], ["Se", 0.7377, 0.0, 0.426], ["Se", 0.9855, 0.0, 1.888], ["Cl", 0.4898, 0.5369, -1.676], ["Cl", 0.9529, 0.4631, -1.676], ["Cl", 0.0471, 0.5369, 1.676], ["Cl", 0.5102, 0.4631, 1.676]], "relaxed_in": "r²SCAN+rVV10"}, "bulk_crystal": {"cell": {"a": 6.908, "b": 13.65, "c": 6.754, "beta": 110.45}, "sites": [["Y", "4g", 0, 0.1704, 0], ["Se", "4i", 0.1087, 0, 0.3003], ["Se", "4i", 0.2912, 0, 0.0793], ["Cl", "8j", 0.2063, 0.2228, 0.7421]], "relaxed_in": "r²SCAN+rVV10", "starting_structure": "a calculated one from the Open Quantum Materials Database"}}, "ground_state": {"method": "r²SCAN+rVV10", "program": "dft", "energy_above_hull_meV_per_atom": 78, "magnetic_order": "none"}, "notes_on_the_results": {"notes": ["By an estimate from runs of rigid layers, the crystal would gain 1.9 meV/Å² by sliding its layers to another stacking.", "Where the edges lie is less sure than the gap, since other valleys may come close.", "In HSE06, by the DFT code, at the same positions and without spin–orbit coupling, the layer's gap is 2.07 eV, indirect by 0.13 eV. The crystal's gap in HSE06 is 1.63 eV.", "The remaining notes are on the crystal's structure and ground state.", "At its size, the gap in r²SCAN+rVV10 is typically 20 to 40% too narrow, by our tests, and can be under half the real one."]}, "run_times": {"this_property": ["r²SCAN+rVV10 single point, 6 runs (10 atoms): from 13 s to 23 s (both of those: 80 k-points) on 4 vCPUs (Intel Xeon), summing to 1.7 min.", "r²SCAN+rVV10 single point, 33 runs (10 atoms, 80 k-points): 4 to 16 s each on 16 vCPUs, summing to 4.8 min.", "r²SCAN+rVV10 relaxation in a fixed cell, 4 runs (10 atoms, 16 k-points, cell with vacuum): from 10 s (6 steps) to 22 s (8 steps) on 16 vCPUs (Intel Xeon), summing to 56 s.", "r²SCAN+rVV10 single point with band energies, 2 runs (10 atoms, 16 k-points, cell with vacuum): 18 s (bands at 34 k-points) and 18 s (bands at 59 k-points) on 16 vCPUs (Intel Xeon).", "HSE06 single point with band energies (10 atoms, 12 k-points, bands at 3 k-points, cell with vacuum): 27 s on 32 vCPUs (Intel Xeon).", "HSE06 single point with band energies (10 atoms, 48 k-points, bands at 4 k-points): 23 s on 16 vCPUs (Intel Xeon).", "Together these used 2.1 vCPU-hours."]}}